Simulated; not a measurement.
{"formula": "InAl2As3", "space_group": "Cc", "property": "point defect", "of": {"defect": "Al vacancy", "site": ["Al", "4a", 0.0007, 0.2534, 0.5007]}, "method": {"name": "r²SCAN+rVV10 supercell at one k-point, searched from several starting structures in PBEsol, corrected for its size, and set against HSE06's band edges", "program": "VASP 6.6.1, with our DFT code for the band edges and the permittivity, and pydefect 0.10.1 for the correction", "known_error": "This sort of defect wasn't checked systematically, but donors' levels deeper than 0.1 eV were 0.4 eV from measured ones on average, and anion vacancies' 0.6 eV; formation energies were 0.5 eV off for Schottky and Frenkel pairs, nearly all in halides, and a like calculation of neutral oxygen vacancies was 0.8 eV off."}, "notes": ["Charges from +1 to −3 were calculated, in a supercell of 48 atoms whose images lie 10.8 Å apart. There, at one mean-value k-point, away from Γ, VASP relaxed 41 defect structures with PBEsol, and then, with r²SCAN+rVV10, the best at each charge that the defect held. A relaxation stops, often at its first step in the second functional, once it is predicted to gain under 4 meV more in the first or 8 meV in the second, and that gain is counted. One that runs out of steps may have up to 50 meV left. The size correction (after Kumagai and Oba) uses a static permittivity of 11.4 to 11.6 by axis. Of two sites it is on the one that is lowest at a charge of −3, by 0.03 eV in PBEsol. Its other charges were started only there, and on another site its levels may differ.", "At a charge of −1 or above, the vacancy's holes can bond the anions around it in many ways. So further starting structures brought those anions together, or moved one towards the empty site. The most promising new structures, if any, were also relaxed in r²SCAN+rVV10, and count where it finds them clearly lower. A still lower one isn't ruled out.", "The remaining notes are on the crystal's structure and ground state.", "The gap in r²SCAN+rVV10 is typically 20 to 30% too narrow, by our tests."], "caution": "Some of these results are doubtful; see the notes after them.", "structure": {"cell": {"a": 7.094, "b": 12.304, "c": 7.09, "beta": 109.35}, "sites": [["In", "4a", 0, 0.0862, 0], ["Al", "4a", 0.0007, 0.2534, 0.5007], ["Al", "4a", 0.0006, 0.4172, 1], ["As", "4a", 0.1075, 0.4178, 0.3675], ["As", "4a", 0.1329, 0.2605, 0.8693], ["As", "4a", 0.1367, 0.0926, 0.3901]], "relaxed_in": "r²SCAN+rVV10", "starting_structure": "a calculated one from the Alexandria database"}, "values": {"host_band_gap_eV": 2.04, "stable_charges": [1, -3], "further_charges_may_be_stable": true, "transition_levels": [{"charges": "+1/-3", "above_valence_band_eV": 1.0, "below_conduction_band_eV": 1.04}], "formation_energy_with_fermi_level_at_valence_band_top_eV": {"+1": 1.79, "0": 2.99, "-1": 4.02, "-2": 4.8, "-3": 5.79}, "formation_energy_with_fermi_level_in_mid_gap_eV": 2.74, "growth_for_these_energies": {"favours_the_defect": "most", "chemical_potentials_from_elements_at_0_K_eV": {"Al": -1.22}, "in_equilibrium_with": ["elemental As", "solid AlAs from the Materials Project"]}, "opposite_growth": {"chemical_potentials_from_elements_at_0_K_eV": {"Al": -0.49}, "in_equilibrium_with": ["elemental In", "solid AlAs from the Materials Project", "solid InAlAs₂ from Alexandria"], "adds_to_formation_energy_eV": 0.72}, "capture_of_a_carrier": {"charge_before": -2, "captures": "electron", "zero_phonon_line_eV": 1.04, "relaxation_energy_eV": 0.13, "mean_phonon_energy_meV": 28, "huang_rhys_factor": 4.7, "classical_barrier_to_nonradiative_capture_eV": 1.56, "emission_peak_if_radiative_eV": 0.91, "emission_width_at_300_K_eV": 0.2}}, "ground_state": {"method": "r²SCAN+rVV10", "program": "our DFT code", "energy_above_hull_meV_per_atom": 3, "magnetic_order": "none"}, "notes_on_the_results": {"notes": ["Aligned by the mean electrostatic potential, HSE06's valence-band top lies 0.20 eV below r²SCAN+rVV10's, and its conduction-band bottom 0.10 eV above r²SCAN+rVV10's, whose gap is 1.74 eV with the supercell's settings. Unless it is said below, a deep level stays put while those edges move, so its depth changes by that edge's shift.", "The level (+1/−3) takes more than one electron at once (negative U), and there the charge 0 lies 0.19 eV higher, −1 lies 0.23 eV higher and −2 lies 0.01 eV higher.", "At a charge of −3, its 4 nearest As (at first 2.44 to 2.47 Å away) move by 0.1 to 0.4 Å inwards. At a charge of +1, one As atom nearby moves 2.3 Å, into the empty site, and then has 3 As at 2.52 Å.", "At a charge of −1 it or the atoms near it can rearrange, but the best such structure that was found misses being stable by 0.23 eV where it comes nearest: one As atom nearby moves 1.3 Å towards the site, and then has 2 As at 2.62 to 2.95 Å and 2 In at 2.74 to 2.90 Å.", "These energies put the crystal 3 meV per atom above its competing phases of other formulas, which is within the functional's error, so it is taken as level with them, which narrows the chemical potentials' range or fixes them.", "At a charge of −2 the defect can capture an electron from the conduction-band bottom, which frees 1.04 eV. The atoms then move, by 1.4 amu^½ Å in mass-weighted distance, and give 0.13 eV to phonons, so the emission peaks at 0.91 eV. Of that relaxation, 0.04 eV is the correction for the cell's size, mostly for the ions' polarisation beyond it. The motion and its forces are only those within the cell. By the forces that set off that motion, the phonons' mean energy is 28 meV, and so the Huang–Rhys factor is 4.7. That makes the band 0.14 eV wide at half its height in the cold, and 0.20 eV at 300 K. The two states' parabolas cross 1.6 eV up, which is the classical barrier to capture without light. Any error in HSE06's gap passes into these energies. This capture is at the level (−2/−3), 0.99 eV above the valence-band top and 1.04 eV below the conduction-band bottom. That isn't among the levels above, since the state at a charge of −2 misses being stable by 0.01 eV where it comes nearest. In that state, with one unpaired electron, its 4 nearest As (at first 2.44 to 2.47 Å away) move by 0.1 to 0.4 Å inwards. Stiff modes rule the phonons' mean energy, so the Huang–Rhys factor is a lower bound. In our tests in GaN, this method's emission peaks were 0.15 to 0.9 eV too low.", "With the Fermi level less than 0.11 eV below the conduction-band bottom its energy is below zero, so it would form until it had pushed the Fermi level back.", "The size correction reaches 1.9 eV, so the energy at a charge of −3 is less sure. No charge more positive than +1 was calculated, though one was stable low in the gap for most such vacancies that we took further, so a level may be missing. At a charge of +1 it has in effect become As on Al's site beside a vacancy of As. No barrier to that change was calculated, so a plain vacancy may persist, with other levels. Only the nearest neighbours are listed, so longer bonds may be left out."]}, "run_times": {"this_property": ["Our DFT code, r²SCAN single point, 2 runs (12 atoms): 22 s (36 k-points) and 24 s (135 k-points) on 4 vCPUs.", "Our DFT code, r²SCAN single point with band energies, 3 runs (12 atoms): from 26 s (4×4×4 k-mesh, bands at 4 k-points) to 30 s (36 k-points, bands at 64 k-points) on 4 vCPUs (Intel Xeon), summing to 83 s.", "Our DFT code, HSE06 single point with band energies (12 atoms, 36 k-points, bands at 2 k-points): 85 s on 16 vCPUs (AMD EPYC).", "Our DFT code, r²SCAN DFPT Γ-point phonons, permittivity and Born charges with their ground state (12 atoms, 60 k-points, 6×6×6 k-mesh for the density and further k-points of its own for the field's response): 10 min on 4 vCPUs (Intel Xeon 6975P-C).", "pydefect, finite-size charge corrections, 46 runs: 2 to 3 s each on 4 vCPUs, summing to 2.0 min.", "Its runs, timed or not, include those on the perfect crystal, and any on an element, but not those behind its hull of competing phases."]}}